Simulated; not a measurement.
{"formula": "CsMgI3", "space_group": "P6_3/mmc", "property": "Bader charges", "method": {"name": "r²SCAN+rVV10, with Bader's analysis of the density", "program": "our DFT code", "known_error": "In our tests on over 100 crystals, our DFT code's and VASP's mean charges of an element differed by 0.01 e in the median, and by about 0.3 e at most, in perchlorates, where our DFT code's match a calculation with all the electrons."}, "notes": ["A Bader charge is not an oxidation state: in a salt it's usually smaller, and in an alloy it also counts how the atoms share the space.", "Our own script averages the atoms' charges, and gives any maximum of the density on a bond between two like atoms of a non-metal or metalloid to those atoms.", "The values leave out spin–orbit coupling.", "The remaining notes are on the crystal's structure and ground state.", "The gap of a halide in r²SCAN+rVV10 is typically 25 to 35% too narrow, by our tests."], "caution": "The crystal's structure or ground state is in some doubt; see the notes after the results.", "structure": {"cell": {"a": 8.163, "c": 6.942}, "sites": [["Cs", "2c", "1/3", "2/3", 0.25], ["Mg", "2a", 0, 0, 0], ["I", "6h", 0.8347, 0.6694, 0.25]], "relaxed_in": "r²SCAN+rVV10", "starting_structure": "a calculated one from the Open Quantum Materials Database"}, "values": {"mean_charges_e": {"Cs": 0.85, "Mg": 1.68, "I": -0.84}, "mean_basin_volumes_Å3": {"Cs": 41.4, "Mg": 6.4, "I": 50.8}}, "ground_state": {"method": "r²SCAN+rVV10", "program": "our DFT code", "energy_above_hull_meV_per_atom": 0, "magnetic_order": "none"}, "notes_on_the_results": {"notes": ["The remaining notes are on the crystal's structure and ground state.", "The crystal's relaxation began in space group C2/m with 10 atoms in the primitive cell, and ended within 0.03 Å of the higher symmetry of space group P6_3/mmc.", "Learned potentials relaxed some other structures of this formula and put them higher, and DFT didn't calculate them, so one may still be lower."]}, "run_times": {"this_property": ["Our DFT code, r²SCAN+rVV10 single point with Bader charges (10 atoms, 90 k-points): 33 s on 4 vCPUs (Intel Xeon)."]}}